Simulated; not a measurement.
{"formula": "Y2Sc2O", "space_group": "P4/mmm", "property": "orbital make-up of the electronic states", "method": {"name": "r²SCAN, with Löwdin's projections of the states", "program": "our DFT code", "known_error": "In our tests on 61 crystals, our DFT code and VASP agreed within 0.05 eV on a centre and 1 point on a share nine times in ten, but another choice of orbitals often changes a share by 10 to 60% of itself, and typically moves a centre by 0.1 eV, or by 0.3 for an early metal's d and 0.7 for a metal's p."}, "notes": ["Our DFT code projects the states on free atoms' orbitals, made orthogonal by Löwdin's method, and our own script averages over energy, so counts and shares are approximate.", "A shell's centre is the mean energy of the middle 80% of its filled states, over all its element's atoms, and its marks are the means around their 10% and 90% points. Its count includes its share of the bonds, so a formally empty shell has one too.", "What a shell has below the lowest energy that is counted, as in the 2s bands of N, O and F, is left out, so its count can be short.", "Energies are from the Fermi level, and states are counted down to −12 eV. A shell may have gaps between its marks, so its centre is a mean and needn't be a level. Weight in a distant band can pull a mark far out, and the centre too.", "Densities of states are of both spins, and are converged to about 5%, except beside narrow peaks and in dips. Those at the Fermi level are averaged over about 0.1 eV, so beside a steep edge they take in its tail.", "The rest of the states lies in shells that aren't named, such as most elements' outer s, or in no orbital, as between the atoms. Most metals' empty p shells aren't projected on, so their neighbours' counts and shares take in part of that weight.", "The d shells of Y and Sc are wide enough to take in part of the neighbours' states, so their weight in the filled states and at the Fermi level can be too high."], "structure": {"cell": {"a": 5.084, "c": 4.229}, "sites": [["Y", "2e", 0, 0.5, 0.5], ["Sc", "1a", 0, 0, 0], ["Sc", "1c", 0.5, 0.5, 0], ["O", "1b", 0, 0, 0.5]], "relaxed_in": "r²SCAN", "starting_structure": "a calculated one from the Alexandria database"}, "values": {"filled_shells": {"Y 4d": {"electrons_per_atom": 2.2, "centre_eV": -1.09, "lower_mark_eV": -4.3, "upper_mark_eV": -0.2}, "Sc 3d": {"electrons_per_atom": 1.6, "centre_eV": -1.0, "lower_mark_eV": -4.4, "upper_mark_eV": -0.1}, "O 2p": {"electrons_per_atom": 4.9, "centre_eV": -5.77, "lower_mark_eV": -6.4, "upper_mark_eV": -5.0}}, "states_at_the_fermi_level_per_eV_per_atom": 1.04, "mean_states_per_eV_per_atom_in_ranges_from_the_fermi_level": {"−1.5 to 0 eV": 0.89, "−0.3 to 0 eV": 1.13, "0 to 0.3 eV": 0.93, "0 to 1.5 eV": 0.99}, "shares_at_the_fermi_level_percent": {"Sc 3d": 49, "Y 4d": 38, "O 2p": 1, "the rest": 13}, "states_at_the_fermi_level_per_eV_per_atom_of_its_element": {"Y 4d": 0.98, "Sc 3d": 1.28, "O 2p": 0.032}}, "ground_state": {"method": "r²SCAN", "program": "our DFT code", "energy_above_hull_meV_per_atom": 82, "magnetic_order": "none"}, "notes_on_the_results": {"notes": ["Within 1.5 eV of the Fermi level the density of states, per eV and atom and averaged over about 0.1 eV, is highest (1.35) at −0.30 eV. Within 1.5 eV of the Fermi level it is lowest (0.52) at −1.20 eV."]}, "run_times": {"this_property": ["Our DFT code, r²SCAN single point with density of states (5 atoms, 441 k-points, 2,704-point k-mesh for the density of states): 19 s on 4 vCPUs (AMD EPYC)."]}}